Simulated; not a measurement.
{"formula": "Cu2WO4", "space_group": "P-1", "property": "surface energy and band edges", "of": {"face": "(0 1 -1)", "termination": "half a plane of Cu, with O at 0.49 Å beneath it as cut"}, "method": {"name": "r²SCAN on a slab, with HSE06 for the band edges that are marked so", "program": "dft", "known_error": "In our tests on ten faces, ionisation energies were on average 0.4 eV off in HSE06 and 0.8 in r²SCAN, and up to 1.1 and 1.7 too low (MgO), and seven faces' affinities 0.3 and 0.4 eV off on average, and up to 0.9 and 1.2; the surface energy is untested."}, "notes": ["The cut leaves half of one plane on each side, and a face that ends in a whole plane can have very different values.", "The cut breaks 9.4 Cu–O (1.84 to 2.32 Å) bonds per nm², for the two new faces together.", "The slab is bare and stoichiometric. A learned potential (PET-OMat) chose its cut and starting positions, from which r²SCAN relaxed it, with its middle held. A reconstruction may have been missed.", "The values leave out spin–orbit coupling.", "The remaining notes are on the crystal's structure and ground state.", "r²SCAN binds monovalent Cu in oxides too weakly against divalent Cu and the metal, by about 0.1 eV for each Cu atom in our test against measurement. So it makes Cu₂O unstable against CuO and Cu, though the real one is stable.", "r²SCAN puts Cu's and Ag's filled d levels too high, so such a compound's gap is typically 0.8 to 1.5 eV too narrow, and can close."], "caution": "Some of these results are doubtful; see the notes after them.", "structure": {"cell": {"a": 5.861, "b": 7.891, "c": 8.141, "alpha": 110.18, "beta": 95.09, "gamma": 92.99}, "sites": [["Cu", "1a", 0, 0, 0], ["Cu", "1b", 0, 0, 0.5], ["Cu", "2i", 0.1282, 0.3616, 0.048], ["Cu", "2i", 0.1429, 0.2423, 0.3368], ["Cu", "2i", 0.2192, 0.7041, 0.4013], ["W", "2i", 0.3476, 0.6381, 0.7748], ["W", "2i", 0.4913, 0.0719, 0.82], ["O", "2i", 0.1342, 0.6644, 0.6026], ["O", "2i", 0.139, 0.5417, 0.8756], ["O", "2i", 0.2494, 0.0651, 0.6695], ["O", "2i", 0.28, 0.8216, 0.2472], ["O", "2i", 0.2921, 0.9226, 0.9488], ["O", "2i", 0.4196, 0.287, 0.0085], ["O", "2i", 0.4341, 0.1735, 0.2867], ["O", "2i", 0.4891, 0.4537, 0.6582]], "relaxed_in": "r²SCAN", "starting_structure": "a calculated one from the Materials Project", "slab": {"atoms": 168, "thickness_A": 19.7, "surface_cell": {"a": 9.18, "b": 11.72, "gamma": 97.1}}}, "values": {"surface_energy_J_per_m2": 0.29, "ionisation_energy_eV": 5.56, "electron_affinity_eV": 4.27, "ionisation_energy_hse06_eV": 6.3, "electron_affinity_hse06_eV": 3.95, "gap_at_face_eV": 1.3, "tensile_surface_stress_averaged_over_directions_N_per_m": -1.3, "outer_atoms_move_out_from_slab_middle_A": {"Cu": -0.66}}, "ground_state": {"method": "r²SCAN", "program": "dft", "energy_above_hull_meV_per_atom": 54, "magnetic_order": "none"}, "notes_on_the_results": {"notes": ["Relaxing forms new Cu–O bonds of 1.79 Å in place of severed ones.", "It moves Cu atoms by up to 1.5 Å, so the values are of a face that has rearranged, and may no longer end as it was cut.", "The remaining notes are on the crystal's structure and ground state.", "The crystal's relaxation began in space group P1 with 28 atoms in the primitive cell, and ended within 0.03 Å of the higher symmetry of space group P-1.", "Learned potentials relaxed some other structures of this formula and put them higher, and DFT didn't calculate them, so one may still be lower."]}, "run_times": {"this_property": ["The learned potential PET-OMat, first guess at the structure, which DFT may not use (28 atoms): 16 s on 4 vCPUs (AMD EPYC).", "The learned potential PET-OMat, screening and relaxations of candidate slabs, 4 runs: from 5.9 min (at most 200 atoms, 1 face) to 22 min (at most 128 atoms, 15 faces) on 16 vCPUs (AMD EPYC), summing to 42 min.", "r²SCAN relaxation in a fixed cell, 6 runs (cell with vacuum): from 21 s (56 atoms, 6 k-points, 6 steps) to 2.9 min (168 atoms, 4 k-points, 6 steps) on 16 vCPUs (AMD EPYC), summing to 9.8 min.", "r²SCAN single point, 12 runs: from 11 s (28 atoms, 48 k-points) to 3.0 min (168 atoms, 6 k-points, cell with vacuum) on 16 vCPUs (AMD EPYC), summing to 11 min.", "r²SCAN single point with band energies, 4 runs: from 13 s (28 atoms, 48 k-points, bands at 1 k-point) to 3.7 min (168 atoms, 6 k-points, bands at 17 k-points, cell with vacuum) on 16 vCPUs (AMD EPYC), summing to 8.9 min.", "r²SCAN single point with band energies (28 atoms, 24 k-points, bands at 1 k-point): 25 s on 4 vCPUs (AMD EPYC).", "HSE06 single point with band energies (28 atoms, 48 k-points, bands at 4 k-points): 60 s on 32 vCPUs (AMD EPYC).", "HSE06 single point (56 atoms, 6 k-points, cell with vacuum): 1.9 h on 16 vCPUs (AMD EPYC).", "HSE06 single point, 2 runs (112 atoms, 4 k-points, cell with vacuum): 2.5 to 3.3 h each on 32 vCPUs (Intel Xeon).", "Together these used 238 vCPU-hours.", "These runs were for 3 cuts of its faces together."]}}